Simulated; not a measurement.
{"formula": "Li2Po", "space_group": "Fm-3m", "property": "effective masses", "method": {"name": "r²SCAN+rVV10 without spin–orbit coupling or phonons, as the bare bands' conductivity masses, averaged over each edge's carriers at 300 K", "program": "The DFT code and BoltzTraP2 26.3.1", "known_error": "Without spin–orbit coupling, masses in compounds of Tl, Pb, Bi, Po or At can be far off, and in our tests on two lead chalcogenides were about four times the measured ones or more."}, "notes": ["The distance to the next band is the least at one k-point, among the states within 0.1 eV of the edge.", "Spin–orbit coupling on its heavy atoms can change the masses markedly.", "Spin–orbit coupling splits a degenerate valence top, and in our tests on nine cubic crystals made the holes' density-of-states mass 1.8 times lighter.", "The remaining notes are on the crystal's structure and ground state.", "Nearly all the compounds of Po from which the hull is built are copies of like elements' compounds, so a missing competing phase is likelier than usual.", "Without spin–orbit coupling, the gap in r²SCAN+rVV10 of a compound of Pb, Bi or Po can be far wider than the real one, as it is in PbTe and Bi₂Te₃.", "With spin–orbit coupling a gap in r²SCAN+rVV10 is usually too narrow, so it needn't be nearer the real one than the gap without."], "caution": "Some of these results are doubtful; see the notes after them.", "values": {"electron_mass_mₑ": 0.34, "electron_density_of_states_mass_mₑ": 0.76, "effective_density_of_conduction_states_at_300_K_per_cm3": 1.7e+19, "conduction_bottom_at": "X", "distance_to_the_next_conduction_band_eV": 2.15, "hole_mass_mₑ": 0.68, "hole_density_of_states_mass_mₑ": 2.3, "effective_density_of_valence_states_at_300_K_per_cm3": 8.5e+19, "valence_top_at": "Γ", "distance_to_the_next_valence_band_eV": 0.0}, "structure": {"cell": {"a": 6.674}, "sites": [["Li", "8c", 0.25, 0.25, 0.25], ["Po", "4a", 0, 0, 0]], "relaxed_in": "r²SCAN+rVV10", "starting_structure": "a guess, made by putting other elements into another crystal's structure, with its cell estimated from like compounds, by learned potentials and a fit to DFT's volumes"}, "ground_state": {"method": "r²SCAN+rVV10", "program": "dft", "energy_above_hull_meV_per_atom": 0, "magnetic_order": "none"}, "notes_on_the_results": {"notes": ["Three bands meet at the valence top, to within 5 meV.", "HSE06 puts the conduction bottom at Γ, so the electrons' masses may differ from these."]}, "run_times": {"this_property": ["r²SCAN+rVV10 single point with band energies, 6 runs (3 atoms, 5×5×5 k-mesh): from 5 s (bands at 35 k-points) to 9 s (bands at 214 k-points) on 4 vCPUs (Intel Xeon), summing to 41 s.", "BoltzTraP2, band interpolation and Boltzmann transport (3 atoms, 4 bands, 526 irreducible k-points): 28 s on 4 vCPUs (Intel Xeon).", "Together these used 4.6 vCPU-minutes."]}}